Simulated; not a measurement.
{"formula": "La10Se19", "space_group": "P4_2/n", "property": "point defect", "of": {"defect": "P on Se's site", "site": ["Se", "8g", 0.0708, 0.6145, 0.7492]}, "method": {"name": "r²SCAN+rVV10 supercell at one k-point, searched from several starting structures in PBEsol, corrected for its size, and set against HSE06's band edges", "program": "VASP 6.6.1, with our DFT code for the band edges and the permittivity, and pydefect 0.10.1 for the correction", "known_error": "Twenty-four acceptors' levels were 0.26 eV from measured ones on average, and mostly too deep; formation energies were 0.5 eV off for Schottky and Frenkel pairs, nearly all in halides, and a like calculation of neutral oxygen vacancies was 0.8 eV off."}, "notes": ["Only the nearest neighbours are listed, so longer bonds may be left out."], "caution": "Some of these results are doubtful; see the notes after them.", "values": {"host_band_gap_eV": 1.05, "stable_charges": [1, -1], "further_charges_may_be_stable": true, "transition_levels": [{"charges": "+1/-1", "above_valence_band_eV": 0.27, "below_conduction_band_eV": 0.78}], "formation_energy_with_fermi_level_at_valence_band_top_eV": {"+1": 0.17, "-1": 0.7}, "formation_energy_with_fermi_level_in_mid_gap_eV": 0.17, "growth_for_these_energies": {"favours_the_defect": "most", "chemical_potentials_from_elements_at_0_K_eV": {"P": 0.0, "Se": -0.52}, "in_equilibrium_with": ["elemental P", "solid La₂Se₃ (structure by analogy)"]}}, "structure": {"origin_choice": 2, "cell": {"a": 9.462, "c": 17.107}, "sites": [["La", "4e", 0.75, 0.25, 0.1153], ["La", "8g", 0.043, 0.1528, 0.3795], ["La", "8g", 0.0543, 0.1482, 0.8964], ["Se", "2a", 0.25, 0.25, 0.25], ["Se", "4e", 0.75, 0.25, 0.4341], ["Se", "8g", 0.028, 0.6786, 0.2504], ["Se", "8g", 0.0486, 0.1522, 0.0736], ["Se", "8g", 0.0525, 0.1488, 0.5631], ["Se", "8g", 0.0708, 0.6145, 0.7492]], "relaxed_in": "r²SCAN+rVV10", "starting_structure": "a calculated one from the Materials Project"}, "ground_state": {"method": "r²SCAN+rVV10", "program": "our DFT code", "energy_above_hull_meV_per_atom": 0, "magnetic_order": "none"}, "notes_on_the_results": {"notes": ["Charges from +1 to −1 were calculated, in a supercell of 58 atoms whose images lie 9.5 Å apart. There, at one mean-value k-point, away from Γ, VASP relaxed eleven defect structures with PBEsol, and then, with r²SCAN+rVV10, the best at each charge that the defect held. A relaxation stops, often at its first step in the second functional, once it is predicted to gain under 4 meV more in the first or 8 meV in the second, and that gain is counted. One that runs out of steps may have up to 50 meV left. The size correction (after Kumagai and Oba) uses a static permittivity of 16 to 29 by axis. Of three sites it is on the one that is lowest at a charge of −1, by 1.36 and 1.61 eV in PBEsol. Its other charges were started only there, and on another site its levels may differ. Of the six sites that Se has, only three were calculated.", "Aligned by the mean electrostatic potential, HSE06's valence-band top lies 0.20 eV below r²SCAN+rVV10's, and its conduction-band bottom 0.06 eV above r²SCAN+rVV10's, whose gap is 0.79 eV with the supercell's settings. Unless it is said below, a deep level stays put while those edges move, so its depth changes by that edge's shift.", "The level (+1/−1) is where those two charges cross, but the charge 0 may be stable between them, since not every starting structure settled in the search for a distortion that traps its hole. The charge of +1 may not be stable at all, since the state at a charge of 0 may lie lower.", "At a charge of −1, it has 2 Se at 2.31 to 2.35 Å and 1 La at 2.97 Å, where Se had 2 Se at 2.51 to 2.93 Å and 1 La at 3.05 Å. At a charge of +1, it has 2 Se at 2.31 Å, where Se had 2 Se at 2.51 to 2.93 Å and 1 La at 3.05 Å (of which 1 La is now 3.28 Å away and 1 Se is now 3.49 Å away), and lies 0.6 Å off the site.", "Much of the conduction-band bottom lies on La, whose 4f levels r²SCAN+rVV10 misplaces, so the defect's levels are less sure than usual. Not every starting structure settled in the search for a distortion that traps a hole at a charge of −1, so a lower state at a charge of 0 may have been missed.", "These further numbers aren't settled. A state at a charge of 0 isn't counted, since a carrier might trap itself more deeply. If it is counted, then by r²SCAN+rVV10's own states, at +1, 0 and −1, the metastable (0/−1) lies 0.16 eV above the valence-band top. At a charge of 0 the search for a trapped hole found one that is bound by 0.25 eV, but only 19% of it lies on its leading atom. The distortion that traps the hole costs 0.32 eV, so that its light would peak at 0.48 eV.", "With the Fermi level less than 0.35 eV below the conduction-band bottom its energy is below zero, so it would form until it had pushed the Fermi level back.", "The remaining notes are on the crystal's structure and ground state.", "At its size, the gap in r²SCAN+rVV10 is typically 20 to 40% too narrow, by our tests, and can be under half the real one."]}, "run_times": {"this_property": ["Our DFT code, r²SCAN single point, 2 runs (58 atoms): 16 s (8 k-points) and 30 s (36 k-points) on 16 vCPUs (AMD EPYC).", "Our DFT code, r²SCAN single point with band energies, 6 runs (58 atoms, 18 k-points): from 30 s (bands at 4 k-points) to 71 s (bands at 25 k-points) on 16 vCPUs, summing to 5.2 min.", "Our DFT code, HSE06 single point with band energies (58 atoms, 4 k-points, bands at 2 k-points): 34 min on 32 vCPUs (AMD EPYC).", "Our DFT code, r²SCAN DFPT Γ-point phonons, permittivity and Born charges with their ground state (58 atoms, 18 k-points, further k-points of its own for the field's response): 15 min on 16 vCPUs (AMD EPYC).", "pydefect, finite-size charge corrections, 23 runs: 2 to 7 s each on 4 vCPUs (AMD EPYC), summing to 72 s.", "Its runs, timed or not, include those on the perfect crystal, and any on an element, but not those behind its hull of competing phases."]}}